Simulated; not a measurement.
{"formula": "LiZnFeF6", "space_group": "P321", "property": "magnetic ground state among collinear orders", "method": {"name": "r²SCAN+U (U = 2.5 eV on Fe)", "program": "dft", "known_error": "On oxides and halides with a U in our tests, it told rightly whether a magnet has a net moment or is an antiferromagnet in 158 of 184, missed measured ordered moments by 0.3 μB on average, and gave an order to 10 of 11 that really have none. Its competing phases and elements may have used any of our builds. Put on one zero, their energies agreed within 0.13 meV per atom in nine of ten, but about one magnetic run in fifty ended in another state."}, "notes": ["The moments are spins alone, and a site's is that within a sphere whose radius is about 0.4 of its atom's shortest bond.", "A label such as F1 counts that element's sites, in the structure's order.", "In our tests on five chlorides and bromides, the gap in r²SCAN with a U was up to 1.5 eV too narrow. We have tested no fluoride, whose gap may be several eV too narrow."], "caution": "Some of these results are doubtful; see the notes after them.", "values": {"magnetic_order": "antiferromagnetic", "kind_of_order_is_decided_in_this_method": true, "net_moment_μB_per_formula_unit": 0.0, "site_moments_μB": {"Fe": [4.09, -4.09], "F1": [0.08, -0.08], "F2": [0.09, -0.09], "F3": [0.09, -0.09]}, "list_of_orders": [{"order": "the ground state's order (spins opposed in all of the Fe–Fe pairs at 4.53 Å, none at 4.66 Å and none at 5.09 Å)", "energy_meV_per_magnetic_atom": -2.6}, {"order": "spins opposed in all of the Fe–Fe pairs at 4.53 Å, none at 4.66 Å and 2/3 at 5.09 Å", "energy_meV_per_magnetic_atom": -2.3}, {"order": "spins opposed in all of the Fe–Fe pairs at 4.53 Å, 2/3 at 4.66 Å and 1/3 at 5.09 Å", "energy_meV_per_magnetic_atom": -1.8}, {"order": "spins opposed in all of the Fe–Fe pairs at 4.53 Å, 2/3 at 4.66 Å and 2/3 at 5.09 Å", "energy_meV_per_magnetic_atom": -1.7}, {"order": "parallel spins", "energy_meV_per_magnetic_atom": 0}]}, "structure": {"cell": {"a": 8.56, "c": 4.53}, "sites": [["Li", "1a", 0, 0, 0], ["Li", "2d", "1/3", "2/3", 0.4958], ["Zn", "3e", 0.6473, 0, 0], ["Fe", "3f", 0.3146, 0, 0.5], ["F", "6g", 0.1076, 0.5377, 0.2636], ["F", "6g", 0.1095, 0.8858, 0.2392], ["F", "6g", 0.2188, 0.7798, 0.7306]], "relaxed_in": "r²SCAN+U (U = 2.5 eV on Fe)", "starting_structure": "a guess, made by putting other elements into another crystal's structure, and relaxing or resizing it with learned potentials"}, "ground_state": {"method": "r²SCAN+U", "program": "dft", "energy_above_hull_meV_per_atom": 0}, "notes_on_the_results": {"notes": ["By their coarse meshes of k-points, the list's energies can be several meV off.", "Spins are opposed in all of the Fe–Fe pairs at 4.53 Å and in none at 4.66 Å. The spins form alternating (001) layers, 4.5 Å apart.", "This is the lowest state found from nine collinear starts. The list's distances and energies, per Fe, are from rougher runs with fewer k-points, on the structure relaxed from parallel spins. With the full k-points, and relaxed only where that promised a gain, this state lies 2.6 meV per Fe below parallel spins. Relaxing this order promised next to no gain, so its structure is the one to which the parallel start relaxed. The list leaves out further states, from −1.6 up."]}}